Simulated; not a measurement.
{"formula": "SnP2Se3S3", "space_group": "R3", "property": "piezoelectric response", "method": {"name": "r²SCAN+rVV10, from the Berry phases and stresses of strained cells, the Born charges and the vibrations at Γ, at 0 K, with the response to a field in r²SCAN", "program": "dft", "known_error": "In our tests of r²SCAN on three crystals like wurtzite, d₃₃ was 2 to 20% from the measured one, and a soft crystal's coefficients, or those whose electrons' and atoms' parts largely cancel, can be much further off."}, "notes": ["The coefficients are the independent ones of one domain, in Voigt's notation, with x along a and y in the plane of a and b. e is for a held strain, and d for a free crystal. Both change sign in the inverted crystal.", "The values leave out spin–orbit coupling."], "caution": "The crystal's structure or ground state is in some doubt; see the notes after the results.", "values": {"largest_longitudinal_e_C_per_m2": 0.12, "largest_longitudinal_d_pC_per_N": 2.3, "largest_shear_d_pC_per_N": 10.2, "size_of_hydrostatic_d_pC_per_N": 1.1, "largest_longitudinal_g_mV_m_per_N": 43.6, "largest_thickness_coupling_k2_percent": 0.3, "largest_shear_thickness_coupling_k2_percent": 0.5, "largest_clamped_film_e31f_C_per_m2": 0.16, "largest_harvesting_figure_GPa": 0.23, "e_C_per_m2": {"e11": 0.02, "e14": -0.07, "e15": 0.01, "e22": -0.11, "e31": 0.05, "e33": -0.07}, "d_pC_per_N": {"d11": 0.1, "d14": -9.9, "d15": 2.3, "d22": -1.3, "d31": 0.6, "d33": -2.3}, "elastic_constants_GPa": {"C11": 80.0, "C12": 18.6, "C13": 2.4, "C33": 30.4, "C44": 6.8, "C14": -0.4, "C15": 2.5}}, "structure": {"cell": {"a": 6.201, "c": 19.851}, "sites": [["Sn", "3a", 0, 0, 0], ["P", "3a", 0, 0, 0.2784], ["P", "3a", 0, 0, 0.3908], ["Se", "9b", 0.002, 0.3275, 0.7542], ["S", "9b", 0.0284, 0.6873, 0.917]], "relaxed_in": "r²SCAN+rVV10", "starting_structure": "a calculated one, made by putting other elements into a structure from the Materials Project or the Crystallography Open Database and relaxing it with the learned potential PET-OMat"}, "ground_state": {"method": "r²SCAN+rVV10", "program": "dft", "energy_above_hull_meV_per_atom": 8, "magnetic_order": "none"}, "notes_on_the_results": {"notes": ["The longitudinal e is largest in size along (x, y, z) = (0.87, 0.44, 0.20), at +0.12 C/m². Of that, +0.11 comes from the electrons with the atoms held, and +0.01 from the atoms' shifts.", "A plate's most nearly longitudinal thickness vibration has a coupling k² of up to 0.3%, with the plate's normal along c. Along it, the static permittivity with the cell held is 5.8, and the stiffness against stretching is 30 GPa. A shear thickness vibration's k² is up to 0.5%, with the normal along (x, y, z) = (0.36, 0.55, 0.76). Its motion is along (x, y, z) = (0.80, −0.43, −0.41), with an e of 0.09 C/m² in size and a stiffness at zero field of 19.5 GPa. The static permittivity along that normal is 9.3.", "In a film that its substrate holds in the plane, the transverse coefficient e₃₁,f, which is the charge on its faces for a stretch in the plane, is up to 0.16 C/m² in size, with the film's normal along (x, y, z) = (0.03, 1.00, 0.08). With that normal, e₃₁,f is +0.16 C/m² for a stretch along (x, y, z) = (0.92, −0.06, 0.38), against −0.04 for one across that. Of the +0.16, +0.21 comes from the electrons with the atoms held, and −0.05 from the atoms' shifts. The harvesting figure e₃₁,f²/ε is up to 0.23 GPa, with the normal along (x, y, z) = (0.00, 0.87, 0.49), where e₃₁,f is 0.15 C/m² in size and the film's relative permittivity is 11.9.", "In size, the largest longitudinal d is 2.3 pC/N, along c. The largest voltage coefficient g of a plate with electrodes on its faces, which is d over the free crystal's permittivity, both along its normal, is 43.6 mV m/N, along c. The largest shear coefficient of any cut is 10.2 pC/N in size, with the field along (x, y, z) = (−0.70, −0.70, 0.14), and the shear in the plane normal to the field. The hydrostatic coefficient, which is the polarisation that an equal pressure on all sides gives, is 1.1 pC/N in size. For a field along the polar axis, in whichever sense gives the larger result, the least of the three principal strain coefficients is −0.6 pC/N. That is no further from zero than its error of 0.8 pC/N, so its sign isn't settled.", "The remaining notes are on the crystal's structure and ground state.", "At its size, the gap in r²SCAN+rVV10 is typically 20 to 40% too narrow, by our tests, and can be under half the real one."]}, "run_times": {"this_property": ["r²SCAN+rVV10 finite-difference Γ-point phonons with their ground state (9 atoms, 100 k-points): 84 s on 16 vCPUs (AMD EPYC).", "r²SCAN DFPT permittivity and Born charges with their ground state (9 atoms, 100 k-points, further k-points of its own for the field's response): 6.2 min on 4 vCPUs (AMD EPYC 7R32).", "r²SCAN+rVV10 single point with Berry-phase polarisation (9 atoms, 6×6×6 k-mesh): 71 s on 4 vCPUs (AMD EPYC).", "r²SCAN+rVV10 single point with Berry-phase polarisation, 4 runs (9 atoms, 6×6×6 k-mesh): 45 to 53 s each on 16 vCPUs (AMD EPYC), summing to 3.3 min.", "Together these used 1.7 vCPU-hours."]}}